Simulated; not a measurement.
{"formula": "C2H12ClNNa2O8P2", "space_group": "P2_1/m", "property": "effective masses", "method": {"name": "r²SCAN+rVV10 without spin–orbit coupling or phonons, as the bare bands' conductivity masses, averaged over each edge's carriers at 300 K", "program": "The DFT code and BoltzTraP2 26.3.1", "known_error": "We have no test on bands as narrow as its holes', whose masses depend strongly on the functional, and whose real carriers often hop as small polarons, while in our tests the electrons' masses of 12 semiconductors were 8% off HSE06's."}, "notes": ["The layers lie in the ab plane.", "A carrier's mass is the harmonic mean over directions.", "The distance to the next band is the least at one k-point, among the states within 0.1 eV of the edge.", "A density-of-states mass gives the effective density of states at 300 K, and can lie under the conductivity mass where a band isn't parabolic.", "Values are capped at 50 mₑ. A heavier mass is only rough, and the interpolation's noise can make it far too light.", "The remaining notes are on the crystal's structure and ground state.", "The gap in r²SCAN+rVV10 is typically 20 to 30% too narrow, by our tests."], "values": {"electron_mass_mₑ": 0.72, "electron_masses_by_direction_mₑ": {"at 3° from [10−1]": 0.88, "across that direction": 0.66}, "electron_mass_within_layers_mₑ": 0.69, "electron_density_of_states_mass_mₑ": 0.72, "effective_density_of_conduction_states_at_300_K_per_cm3": 1.5e+19, "conduction_bottom_at": "Γ", "distance_to_the_next_conduction_band_eV": 0.78, "hole_mass_mₑ": 21, "hole_masses_by_direction_mₑ": {"along b": 12, "at 2° from the normal to the bc plane": 20, "at 2° from c": "over 50"}, "hole_mass_within_layers_mₑ": 16, "hole_density_of_states_mass_mₑ": 12, "effective_density_of_valence_states_at_300_K_per_cm3": 1e+21, "valence_top_at": "Γ", "distance_to_the_next_valence_band_eV": 0.0}, "structure": {"cell": {"a": 5.454, "b": 10.269, "c": 10.202, "beta": 104.71}, "sites": [["Na", "2a", 0, 0, 0], ["Na", "2e", 0.3293, 0.25, 0.9916], ["C", "2e", 0.2373, 0.25, 0.3669], ["C", "2e", 0.2625, 0.25, 0.52], ["P", "4f", 0.3741, 0.0987, 0.317], ["O", "4f", 0.2025, 0.5102, 0.3581], ["O", "4f", 0.2434, 0.0636, 0.8537], ["O", "4f", 0.3381, 0.0953, 0.1665], ["O", "4f", 0.3546, 0.5885, 0.5992], ["N", "2e", 0.9602, 0.25, 0.296], ["H", "2e", 0.4614, 0.25, 0.5759], ["H", "2e", 0.9253, 0.25, 0.1903], ["H", "4f", 0.1308, 0.6707, 0.6736], ["H", "4f", 0.1241, 0.0577, 0.7655], ["H", "4f", 0.1722, 0.1638, 0.5494], ["H", "4f", 0.265, 0.5429, 0.4558], ["H", "4f", 0.3933, 0.0144, 0.8476], ["Cl", "2e", 0.8106, 0.25, 0.9749]], "relaxed_in": "r²SCAN+rVV10", "starting_structure": "a measured one from the Crystallography Open Database"}, "ground_state": {"method": "r²SCAN+rVV10", "program": "dft", "energy_above_hull_meV_per_atom": 76, "magnetic_order": "none"}, "notes_on_the_results": {"notes": ["Holes, whose edge lies at Γ: 12.4 mₑ along b, 20.5 at 2° from the normal to the bc plane and 75 at 2° from c, with a harmonic mean of 21.0. Within the layers the mass runs from 12.4 mₑ along b to 21.2 along a, with a harmonic mean of 15.7. Their density-of-states mass, with all bands and valleys, is 12.0 mₑ. At the edge's own wavevector, the next band lies 0.10 eV lower. Among the states within 0.1 eV of the edge, that vertical distance falls to zero."]}, "run_times": {"this_property": ["r²SCAN+rVV10 single point with band energies, 5 runs (56 atoms, 20 k-points): from 17 s (bands at 36 k-points) to 77 s (bands at 320 k-points) on 16 vCPUs (AMD EPYC), summing to 3.6 min.", "BoltzTraP2, band interpolation and Boltzmann transport (56 atoms, 9 bands, 385 irreducible k-points): 6 s on 4 vCPUs (AMD EPYC).", "Together these used 58 vCPU-minutes."]}}